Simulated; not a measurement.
{"formula": "KTlAl2I8", "space_group": "R-3", "property": "orbital make-up of the electronic states", "method": {"name": "r²SCAN+rVV10, with Löwdin's projections of the states", "program": "our DFT code", "known_error": "In our tests on 61 crystals, our DFT code and VASP agreed within 0.05 eV on a centre and 1 point on a share nine times in ten, but another choice of orbitals often changes a share by 10 to 60% of itself, and typically moves a centre by 0.1 eV, or by 0.3 for an early metal's d and 0.7 for a metal's p."}, "notes": ["Our DFT code projects the states on free atoms' orbitals, made orthogonal by Löwdin's method, and our own script averages over energy, so counts and shares are approximate.", "A shell's centre is the mean energy of the middle 80% of its filled states, over all its element's atoms, and its marks are the means around their 10% and 90% points. Its count includes its share of the bonds, so a formally empty shell has one too.", "Energies are from the valence-band top, and states are counted down to −17 eV. A shell may have gaps between its marks, so its centre is a mean and needn't be a level. Weight in a distant band can pull a mark far out, and the centre too.", "The shares of the highest filled and the lowest empty state are means over any states that are degenerate with them. Those within 0.3 eV can differ, since a flatter band nearby can outweigh that state.", "The rest of the states lies in shells that aren't named, such as most elements' outer s, or in no orbital, as between the atoms. At the lowest empty state it is so large that the named shells are a poor description. Most metals' empty p shells aren't projected on, so their neighbours' counts and shares take in part of that weight.", "These states are calculated without spin–orbit coupling, which would split I 5p and Tl 6p.", "The remaining notes are on the crystal's structure and ground state.", "Without spin–orbit coupling, the gap in r²SCAN+rVV10 of a halide of Tl or Pb is typically about 10% too narrow.", "With spin–orbit coupling a gap in r²SCAN+rVV10 is usually too narrow, so it needn't be nearer the real one than the gap without."], "structure": {"cell": {"a": 7.549, "c": 31.107}, "sites": [["K", "3a", 0, 0, 0], ["Tl", "3b", 0, 0, 0.5], ["Al", "6c", 0, 0, 0.2572], ["I", "6c", 0, 0, 0.3385], ["I", "18f", 0.0091, 0.3859, 0.5636]], "relaxed_in": "r²SCAN+rVV10", "starting_structure": "a calculated one from the Alexandria database"}, "values": {"filled_shells": {"K 3p": {"electrons_per_atom": 6.0, "centre_eV": -13.36, "lower_mark_eV": -13.4, "upper_mark_eV": -13.3}, "Tl 6s": {"electrons_per_atom": 2.0, "centre_eV": -3.81, "lower_mark_eV": -4.9, "upper_mark_eV": -0.3}, "Tl 6p": {"electrons_per_atom": 0.9, "centre_eV": null, "lower_mark_eV": null, "upper_mark_eV": -0.8}, "Al 3p": {"electrons_per_atom": 1.8, "centre_eV": null, "lower_mark_eV": null, "upper_mark_eV": -1.8}, "I 5p": {"electrons_per_atom": 5.3, "centre_eV": -1.35, "lower_mark_eV": -3.3, "upper_mark_eV": -0.3}}, "shares_within_0.3_eV_of_the_valence_band_top_percent": {"I 5p": 94, "Tl 6s": 4, "Al 3p": 1, "the rest": 1}, "shares_within_0.3_eV_of_the_conduction_band_bottom_percent": {"Tl 6p": 37, "I 5p": 21, "Al 3p": 4, "the rest": 38}, "shares_of_the_highest_filled_state_percent": {"I 5p": 83, "Tl 6s": 14, "Al 3p": 1, "the rest": 2}, "shares_of_the_lowest_empty_state_percent": {"Tl 6p": 38, "I 5p": 19, "the rest": 43}}, "ground_state": {"method": "r²SCAN+rVV10", "program": "our DFT code", "energy_above_hull_meV_per_atom": 31, "magnetic_order": "none"}, "notes_on_the_results": {"notes": ["Part of Tl 6p lies far down, among the s bands, which pull its lower mark down to −11.8 eV, and can pull its centre too, which comes out at −3.19 eV, so neither is given as a value.", "Part of Al 3p lies far down, among the s bands, which pull its lower mark down to −11.7 eV, and can pull its centre too, which comes out at −5.13 eV, so neither is given as a value.", "The highest energy at which K 3p holds most of the states is −13.33 eV, and the next band begins 0.95 eV above that."]}, "run_times": {"this_property": ["Our DFT code, r²SCAN+rVV10 single point with density of states (12 atoms, 4×4×4 k-mesh, 9×9×9 k-mesh for the density of states): 56 s on 16 vCPUs (Intel Xeon)."]}}